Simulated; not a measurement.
{"formula": "CuSbS2", "space_group": "Pnma", "property": "the optical frequencies, with the atoms that move in each", "method": {"name": "lattice dynamics at Γ, starting from the crystal as relaxed in HSE06", "program": "our DFT code", "run_in": "HSE06", "as_run": ["Our DFT code calculated the vibrations at Γ by perturbation theory in HSE06, for the relaxed crystal. The force constants come from a coarser k-mesh than usual, and are corrected by the change that r²SCAN shows between the two."], "in_general": "The harmonic frequencies at the zone centre of the primitive cell are calculated in the ground state's own method and magnetic order, for a metal or an insulator. They leave out the longitudinal shift, anharmonicity and the rest of the zone, so they can't show that a crystal is stable. Against 15 or more crystals' measurements, r²SCAN's and HSE06's highest frequency was typically 2 or 3% off, more if soft. Our DFT code gives the force constants, or VASP the forces on displaced atoms, from which our own scripts take them. The scripts impose the crystal's symmetry and the acoustic sum rule, and find the modes."}, "notes": ["Our DFT code calculated the vibrations at Γ by perturbation theory in HSE06, for the relaxed crystal. The force constants come from a coarser k-mesh than usual, and are corrected by the change that r²SCAN shows between the two."], "structure": {"cell": {"a": 6.067, "b": 3.806, "c": 14.584}, "sites": [["Cu", "4c", 0.2503, 0.25, 0.1721], ["Sb", "4c", 0.2684, 0.25, 0.9347], ["S", "4c", 0.1323, 0.25, 0.324], ["S", "4c", 0.3753, 0.25, 0.5952]], "relaxed_in": "HSE06", "starting_structure": "a measured one from the Crystallography Open Database"}, "values": {"lowest_optical_vibration_at_Γ_in_cm⁻¹": 34, "highest_vibration_at_Γ_without_the_longitudinal_shift_in_cm⁻¹": 349}, "notes_on_the_results": {"notes": ["Optical vibrations at Γ in cm⁻¹, each with the element that has the largest share of its kinetic energy: 34 (74% Sb), 40 (79% Sb), 44 (61% Sb), 44 (84% Sb), 48 (49% Cu), 58 (65% Sb), 65 (50% Cu), 67 (71% Cu), 68 (79% Cu), 72 (52% Sb), 73 (78% Cu), 76 (45% Cu), 87 (59% Cu), 101 (56% Sb), 101 (62% Sb), 123 (72% Cu), 126 (74% Cu), 128 (73% Cu), 132 (73% Cu), 141 (43% Cu), 141 (51% Cu), 167 (64% S), 173 (76% S), 173 (94% S), 186 (83% S), 200 (72% S), 214 (88% S), 214 (82% S), 231 (86% S), 235 (91% S), 241 (81% S), 245 (83% S), 247 (83% S), 248 (92% S), 252 (85% S), 270 (89% S), 272 (89% S), 308 (87% S), 315 (86% S), 329 (85% S), 330 (89% S), 343 (89% S), 343 (84% S), 343 (90% S), 349 (86% S). In a polar crystal these are the transverse frequencies.", "Each element's frequency in cm⁻¹, if one of its atoms moved in every primitive cell, all in step, with the other atoms held, as a root mean square over sites and directions: Cu 122, Sb 134 and S 248. That leaves out the forces between an atom and its own copies, the nearest 3.8 Å away, so an atom that moved alone could be far faster. The root mean square of all the frequencies at Γ, with the three acoustic ones as zero, is 198 cm⁻¹."]}, "run_times": {"this_calculation": ["Our DFT code, HSE06 DFPT Γ-point phonons with their ground state (16 atoms, 18 k-points): 14 min on 32 vCPUs (AMD EPYC).", "Our DFT code, r²SCAN DFPT Γ-point phonons with their ground state, 2 runs (16 atoms): 1.8 min (18 k-points) and 5.7 min (80 k-points) on 16 vCPUs (AMD EPYC).", "Together these used 9.2 vCPU-hours."]}}